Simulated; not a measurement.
{"formula": "MgGa2S4", "space_group": "C2/c", "property": "the electronic and static permittivities, Born charges and optical vibrations at Γ", "method": {"name": "the dielectric response, starting from the crystal as relaxed in HSE06", "program": "our DFT code", "run_in": "HSE06", "by_quantity": ["birefringence: HSE06, of the electrons alone, at long wavelengths; in size", "refractive index: HSE06, of the electrons alone, at long wavelengths"], "in_general": "Perturbation theory gives the electronic permittivity and, except in most magnets, the Born charges. Where it can't take the ground state's functional, another stands in. Harmonic vibrations give the ions' part. Against measurements, r²SCAN's electronic permittivity was typically 5% off (HSE06's 2%), at worst 31% high or 66% low, and the top frequency 3%. Across 120 crystals, r²SCAN's static permittivity was typically 4% off below 20, and 21% above. Our DFT code gives the electrons' response and force constants. A repeat uses VASP. Our own scripts take slopes where runs give only forces or Berry phases, impose symmetry and sum rules, find the modes, and apply Gonze and Lee's formulas.", "caveats": ["Our DFT code calculated the response to a field and the vibrations at Γ by perturbation theory in HSE06, for the relaxed crystal. The force constants come from a coarser k-mesh than usual, and are corrected by the change that r²SCAN shows between the two. The field's k-mesh was a little too coarse. So the response is corrected by two thirds of the change that r²SCAN shows from that mesh to a converged one, since HSE06's electronic permittivity changed by about that share in our tests.", "Those differ slightly, which adds to the error of any difference between the runs, and can by itself fail a check."]}, "structure": {"cell": {"a": 12.935, "b": 22.674, "c": 6.418, "beta": 108.37}, "sites": [["Mg", "4e", 0, 0.0443, 0.25], ["Mg", "4e", 0, 0.2195, 0.25], ["Mg", "4e", 0, 0.8699, 0.25], ["Ga", "8f", 0.1869, 0.2995, 0.8544], ["Ga", "8f", 0.213, 0.3746, 0.385], ["Ga", "8f", 0.2177, 0.4597, 0.8865], ["S", "8f", 0.1043, 0.0442, 0.9787], ["S", "8f", 0.1064, 0.1331, 0.4794], ["S", "8f", 0.1173, 0.3033, 0.4895], ["S", "8f", 0.1285, 0.2175, 0.9966], ["S", "8f", 0.1331, 0.3822, 0.005], ["S", "8f", 0.1423, 0.4593, 0.5048]], "relaxed_in": "HSE06", "starting_structure": "a calculated one from the Materials Project"}, "values": {"electronic_permittivity": 4.96, "static_permittivity": 9.2, "refractive_index": 2.227, "birefringence": 0.085, "lowest_optical_vibration_at_Γ_in_cm⁻¹": 56, "highest_vibration_at_Γ_without_the_longitudinal_shift_in_cm⁻¹": 453, "highest_vibration_at_Γ_with_the_longitudinal_shift_in_cm⁻¹": 453}, "notes_on_the_results": {"notes": ["Our DFT code calculated the response to a field and the vibrations at Γ by perturbation theory in HSE06, for the relaxed crystal. The force constants come from a coarser k-mesh than usual, and are corrected by the change that r²SCAN shows between the two. The field's k-mesh was a little too coarse. So the response is corrected by two thirds of the change that r²SCAN shows from that mesh to a converged one, since HSE06's electronic permittivity changed by about that share in our tests. Uncorrected, its mean is 4.91.", "Electronic permittivity ε∞, with the ions held: 5.00 along b, and from 4.75 to 5.13 in the plane of a and c, with a mean of 4.96. Well below the gap and above the vibrations, the mean gives a refractive index of 2.227, and the birefringence is 0.085.", "Born charges in e, as means over directions, with their range over an element's sites: Mg +2.21 to +2.61, Ga +2.50 to +2.61, S −1.93 to −1.82.", "Static permittivity, with the ions free and the cell held: 9.43 along b, and from 8.73 to 9.33 in the plane of a and c, with a mean of 9.17. Of the 4.21 that the ions add to the mean, 0.28 comes from the vibration at 84 cm⁻¹ (kinetic energy 73% S and 20% Ga). The polar vibrations' mean frequency, weighted by what each adds and taken over inverse squares, is 182 cm⁻¹. That leaves out those under 84 cm⁻¹, which together add only 0.08.", "Optical vibrations at Γ, without the longitudinal shift, run from 56 to 453 cm⁻¹, and number 123. The lowest one's kinetic energy is 70% Ga and 30% S, and the highest one's 76% S and 24% Ga. With the field that a long polar wave brings, the polar vibrations reach 447 cm⁻¹ at most, so the highest frequency is still the 453 of one that isn't polar."]}, "run_times": {"this_calculation": ["Our DFT code, HSE06 DFPT Γ-point phonons with their ground state (42 atoms, 6 k-points): 21 min on 32 vCPUs (AMD EPYC).", "Our DFT code, r²SCAN DFPT Γ-point phonons with their ground state, 2 runs (42 atoms): 2.8 min (20 k-points) and 3.2 min (6 k-points) on 16 vCPUs (AMD EPYC).", "Our DFT code, HSE06 single point (42 atoms, 9 k-points): 55 s on 16 vCPUs (AMD EPYC).", "Our DFT code, HSE06 DFPT permittivity and Born charges with their ground state (42 atoms, 9 k-points): 28 min on 32 vCPUs (AMD EPYC).", "Our DFT code, r²SCAN DFPT permittivity and Born charges with their ground state (42 atoms, 9 k-points): 3.3 min on 16 vCPUs (AMD EPYC).", "Our DFT code, r²SCAN DFPT permittivity and Born charges with their ground state (42 atoms, 20 k-points, 20-point k-mesh for the density and further k-points of its own for the field's response): 93 s on 16 vCPUs (AMD EPYC).", "Together these used 29 vCPU-hours."]}}